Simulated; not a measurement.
{"material": "amorphous SiO₂/largely crystalline HfO₂ with an oxide layer of 75% Lu and 25% Ti", "family": "dipole layers between amorphous silica and largely crystalline hafnia", "design": {"dopant": "Lu", "codopant": "Ti", "share": 25}, "added_cations_1e14_per_cm2": {"Lu": 5.44, "Ti": 1.81}, "method": "Learned potentials made this structure. NEP89 quenched the two films, and PET-MAD relaxed them, and then, with every mass set to 25 u, melted the middle of the stack at 5000 K, held it at 3200 K for 4.5 ps, cooled it to 1400 K in 9 ps and then to 100 K, and relaxed it. r²SCAN at 500 eV (PAW, Γ point, dipole correction) then relaxed it for up to 12 steps, towards 0.12 eV/Å. Atoms tagged 0 stayed where the potentials put them, and those tagged 2 moved as one body. The undoped stacks' and crystalline oxides' values were calculated beforehand in the DFT code, with the same PAW files. A threshold shift is the vacuum step of a blank, which is the same stack with a layer of HfO₂, less this stack's.", "check_against_measurements": "This method missed its check: for six elements, differences between mean shifts were 0.32 V off, where 0.25 was allowed and predicting no change gives 0.44. That supports a large change's direction, and not its size. The other quantities are unchecked. No measured shift was compared for Lu. Measured with Ti alone, in other stacks: about +0.25 V for 1 nm of its oxide (Maeng et al., Applied Physics Letters 96, 082905, 2010).", "limits": "There is no silicon channel, gate metal or fixed charge, and the layer was put at the interface by hand. The potentials have no explicit long-range electrostatics. PET-MAD's energies favour large dipoles more than r²SCAN's do, so it probably exaggerates differences between layers. The slab's free faces can set its gap. The melt's height is fixed by an assumed volume for each oxide, which the added thickness mostly repeats.", "note": "This is one small glass. Its step scatters from glass to glass by 0.6 to 1.2 V, depending on the layer, so only the mean of many is a prediction. A state's shares are as the DFT code divides it among the atoms, and another division would give other shares.", "zero_of_the_shifts": "The blank only adds HfO₂ to HfO₂, which should shift nothing, yet its vacuum step lies 0.26 ± 0.05 V from that of the stack with no layer, for an unknown cause. So the zero of these shifts is unsure by about that much, and those from the blank were mostly more negative than the measured ones. This layer's mean shift is negative from the blank and positive from the stack with no layer, so the calculation doesn't show which way it moves a threshold.", "threshold_shift_of_all_cells_V": {"mean": -0.221, "standard_error": 0.071, "cells": 128, "mean_from_the_stack_with_no_layer": 0.044}, "r2SCAN": {"vacuum_step_hafnia_less_silica_eV": -1.303, "slab_gap_eV": 3.133, "highest_filled_state_shares": {"O": 0.95, "Si": 0.0, "Hf": 0.05, "Lu": 0.0, "Ti": 0.0}, "lowest_empty_state_shares": {"O": 0.2, "Si": 0.02, "Hf": 0.0, "Lu": 0.0, "Ti": 0.78}, "threshold_shift_V": -0.7, "largest_force_left_eV_per_angstrom": 0.091, "dopants": {"Lu": {"effective_coordination_number": 4.93, "oxygen_bond_angstrom": 2.183, "share_of_its_oxygens_on_Si": 0.54, "share_of_its_oxygens_on_Hf": 0.58}, "Ti": {"effective_coordination_number": 4.25, "oxygen_bond_angstrom": 1.854, "share_of_its_oxygens_on_Si": 0.89, "share_of_its_oxygens_on_Hf": 0.11}}, "Si_O_Si_bridges": 35, "oxygens_on_one_Si": 26, "O_O_bonds": 0}, "structure_from_the_learned_potentials": {"cell_angstrom": [10.5, 10.5, 30.0], "elements": "O O Si O Si Si Si O O O O Si O O O O O O O Si O Si O Si O Si Si O O Si O Si O O O O O Si O O Si O Si Si O O Si O O O O Si Si O O O Si O Si O O O O O O O O Si O Si Si O Hf O O Hf O Hf O O Hf O Hf O O O O O Hf Hf O O Hf O O O O Hf O O Hf O O O O O O O Hf Hf O O O O Hf O Hf O Hf Hf O O Hf Hf Hf O O Hf O O Hf O Hf O O O O Hf O Hf O O O O O O Lu O O O Lu Lu Lu O O O Lu O Lu Ti O O O Ti O", "tags": "011100011011011010010101011011011011110001000101111110110001100010011101221111111222212112211211212112111122122121222221122211212222211122112121111111111111111111111", "positions_angstrom": [[1.367, 3.552, 9.388], [10.282, 8.184, 14.192], [5.156, 4.293, 10.548], [4.461, 0.906, 12.597], [2.68, 0.043, 7.593], [1.785, 3.06, 7.892], [7.221, 2.867, 6.277], [6.312, 3.886, 11.61], [8.924, 9.404, 11.299], [1.906, 1.447, 7.825], [7.65, 1.233, 11.102], [5.942, 3.775, 13.189], [5.672, 4.278, 8.98], [2.859, 5.683, 18.649], [3.181, 6.572, 13.227], [3.459, 10.0, 8.939], [0.832, 5.537, 14.135], [0.466, 3.497, 6.967], [2.461, 7.602, 8.919], [2.227, 6.173, 14.616], [6.526, 1.433, 5.876], [1.561, 5.345, 19.589], [8.234, 2.994, 7.629], [7.537, 10.135, 10.875], [9.153, 5.465, 6.899], [3.438, 6.584, 11.573], [1.423, 0.194, 19.838], [6.089, 9.77, 7.11], [6.314, 9.678, 11.793], [9.0, 2.112, 11.253], [8.081, 5.749, 9.218], [10.411, 10.02, 10.994], [1.504, 3.626, 11.902], [5.876, 3.805, 6.49], [10.204, 1.132, 10.707], [0.751, 9.848, 12.371], [4.797, 5.78, 11.186], [1.288, 4.58, 10.61], [10.291, 7.312, 8.212], [7.688, 7.738, 7.688], [4.943, 3.433, 7.801], [0.051, 10.386, 19.075], [8.811, 6.591, 8.02], [9.366, 3.856, 6.747], [3.839, 0.305, 6.446], [3.668, 8.112, 11.065], [5.399, 0.698, 6.842], [2.322, 5.794, 10.787], [9.307, 0.088, 14.072], [8.84, 3.512, 10.505], [2.152, 7.373, 15.706], [0.162, 9.702, 13.927], [8.848, 5.153, 10.592], [5.242, 8.067, 8.9], [8.504, 5.771, 12.042], [0.698, 2.559, 15.61], [3.756, 8.474, 9.471], [8.5, 3.417, 5.358], [6.584, 8.789, 8.277], [4.789, 8.94, 13.673], [10.442, 5.446, 10.433], [1.533, 9.385, 7.297], [3.312, 3.668, 7.59], [7.314, 9.8, 9.326], [9.222, 2.403, 12.862], [0.505, 9.265, 9.69], [5.182, 1.82, 8.033], [1.813, 1.399, 15.144], [3.948, 3.209, 10.741], [5.5, 10.231, 13.103], [1.046, 8.33, 8.476], [1.987, 1.941, 13.587], [8.404, 9.597, 23.108], [4.906, 0.532, 24.635], [6.777, 2.575, 13.76], [4.851, 10.304, 19.029], [0.259, 4.889, 18.682], [5.187, 4.963, 19.326], [6.28, 8.761, 18.686], [8.293, 5.066, 17.616], [6.552, 2.18, 20.707], [10.152, 5.465, 22.826], [1.4, 4.346, 23.112], [3.154, 0.209, 22.823], [3.153, 5.456, 22.817], [5.212, 5.606, 17.348], [10.154, 0.214, 22.815], [7.256, 7.113, 15.231], [9.854, 2.704, 20.439], [6.654, 6.932, 24.208], [1.402, 0.531, 24.636], [1.728, 4.153, 20.704], [8.672, 9.691, 19.063], [1.4, 2.973, 24.586], [4.859, 3.854, 21.02], [8.109, 10.353, 17.238], [4.899, 2.974, 24.59], [7.174, 1.804, 17.588], [3.152, 2.93, 22.63], [9.045, 7.742, 18.847], [3.509, 7.036, 17.162], [8.401, 5.785, 24.642], [8.031, 9.184, 20.911], [1.735, 9.505, 20.9], [6.551, 3.298, 19.072], [1.34, 6.729, 20.387], [10.153, 8.188, 22.629], [6.653, 8.186, 22.625], [6.423, 7.913, 20.513], [10.154, 6.935, 24.214], [4.904, 5.783, 24.631], [4.638, 6.625, 20.467], [10.154, 2.938, 22.628], [1.204, 1.656, 20.596], [3.154, 6.93, 24.205], [3.154, 8.182, 22.621], [10.155, 1.681, 24.21], [6.655, 0.213, 22.818], [6.654, 1.679, 24.213], [3.19, 2.521, 20.414], [6.874, 0.668, 19.355], [8.405, 0.531, 24.636], [1.403, 9.596, 23.107], [3.154, 1.679, 24.214], [8.887, 5.851, 19.298], [8.858, 4.421, 20.842], [8.403, 8.226, 24.582], [3.016, 7.855, 20.529], [4.903, 8.224, 24.579], [8.406, 2.973, 24.584], [4.903, 4.341, 23.111], [6.654, 5.461, 22.82], [8.404, 4.348, 23.114], [4.817, 9.195, 20.899], [4.873, 7.994, 16.182], [6.955, 6.058, 19.826], [1.406, 8.225, 24.58], [4.905, 9.595, 23.107], [4.766, 1.257, 20.599], [7.072, 5.121, 16.026], [1.406, 5.784, 24.637], [3.43, 8.503, 18.619], [6.648, 2.934, 22.633], [9.134, 2.448, 18.518], [8.903, 4.72, 15.141], [8.431, 2.11, 15.913], [9.841, 3.596, 16.888], [4.321, 3.479, 13.386], [5.502, 0.542, 17.227], [3.112, 1.668, 15.997], [6.553, 9.328, 16.25], [9.107, 6.532, 13.919], [4.051, 3.432, 16.545], [3.286, 5.24, 15.483], [6.166, 3.304, 16.439], [1.237, 10.392, 14.976], [0.362, 3.488, 13.656], [8.462, 1.607, 21.075], [5.17, 7.077, 14.32], [3.381, 2.375, 12.344], [2.84, 0.637, 19.125], [6.135, 5.104, 14.096], [6.607, 0.092, 14.326], [8.086, 1.417, 14.283], [3.806, 3.338, 18.693]]}, "structure_after_r2SCAN": {"cell_angstrom": [10.5, 10.5, 30.0], "elements": "O O Si O Si Si Si O O O O Si O O O O O O O Si O Si O Si O Si Si O O Si O Si O O O O O Si O O Si O Si Si O O Si O O O O Si Si O O O Si O Si O O O O O O O O Si O Si Si O Hf O O Hf O Hf O O Hf O Hf O O O O O Hf Hf O O Hf O O O O Hf O O Hf O O O O O O O Hf Hf O O O O Hf O Hf O Hf Hf O O Hf Hf Hf O O Hf O O Hf O Hf O O O O Hf O Hf O O O O O O Lu O O O Lu Lu Lu O O O Lu O Lu Ti O O O Ti O", "tags": "011100011011011010010101011011011011110001000101111110110001100010011101221111111222212112211211212112111122122121222221122211212222211122112121111111111111111111111", "positions_angstrom": [[1.367, 3.552, 9.388], [10.416, 8.066, 14.078], [5.172, 4.253, 10.547], [4.538, 0.813, 12.563], [2.68, 0.043, 7.593], [1.785, 3.06, 7.892], [7.221, 2.867, 6.277], [6.335, 3.8, 11.575], [8.959, 9.4, 11.292], [1.906, 1.447, 7.825], [7.678, 1.208, 11.086], [5.99, 3.59, 13.146], [5.672, 4.278, 8.98], [3.009, 5.476, 18.609], [3.237, 6.484, 13.197], [3.459, 10.0, 8.939], [0.9, 5.435, 14.087], [0.466, 3.497, 6.967], [2.461, 7.602, 8.919], [2.299, 6.052, 14.57], [6.526, 1.433, 5.876], [1.673, 5.049, 19.468], [8.234, 2.994, 7.629], [7.567, 10.108, 10.867], [9.153, 5.465, 6.899], [3.462, 6.542, 11.544], [1.543, -0.137, 19.676], [6.089, 9.77, 7.11], [6.359, 9.59, 11.767], [9.026, 2.096, 11.216], [8.081, 5.749, 9.218], [10.439, 10.02, 10.98], [1.499, 3.626, 11.899], [5.876, 3.805, 6.49], [10.234, 1.124, 10.676], [0.859, 9.788, 12.289], [4.84, 5.741, 11.209], [1.289, 4.571, 10.614], [10.291, 7.312, 8.212], [7.688, 7.738, 7.688], [4.943, 3.433, 7.801], [0.16, 10.079, 18.925], [8.811, 6.591, 8.02], [9.366, 3.856, 6.747], [3.839, 0.305, 6.446], [3.687, 8.079, 11.057], [5.399, 0.698, 6.842], [2.364, 5.761, 10.731], [9.447, -0.017, 13.953], [8.865, 3.504, 10.48], [2.23, 7.218, 15.686], [0.291, 9.584, 13.835], [8.853, 5.145, 10.582], [5.242, 8.067, 8.9], [8.457, 5.762, 12.013], [0.907, 2.396, 15.575], [3.756, 8.474, 9.471], [8.5, 3.417, 5.358], [6.584, 8.789, 8.277], [4.837, 8.844, 13.653], [10.449, 5.456, 10.455], [1.533, 9.385, 7.297], [3.312, 3.668, 7.59], [7.314, 9.8, 9.326], [9.262, 2.355, 12.818], [0.505, 9.265, 9.69], [5.182, 1.82, 8.033], [1.968, 1.232, 15.02], [3.965, 3.169, 10.719], [5.56, 10.129, 13.087], [1.046, 8.33, 8.476], [2.021, 1.801, 13.458], [8.508, 9.22, 22.936], [5.01, 0.155, 24.463], [6.806, 2.362, 13.665], [4.944, 9.989, 18.869], [0.406, 4.623, 18.509], [5.326, 4.661, 19.21], [6.41, 8.453, 18.5], [8.417, 4.801, 17.53], [6.665, 1.835, 20.539], [10.255, 5.088, 22.654], [1.503, 3.969, 22.94], [3.258, -0.168, 22.651], [3.256, 5.079, 22.645], [5.345, 5.319, 17.237], [10.258, -0.163, 22.643], [7.413, 6.93, 15.124], [9.964, 2.328, 20.301], [6.758, 6.555, 24.036], [1.506, 0.154, 24.464], [1.83, 3.812, 20.53], [8.777, 9.401, 18.914], [1.503, 2.596, 24.414], [4.96, 3.506, 20.852], [8.242, 10.084, 17.08], [5.002, 2.597, 24.418], [7.291, 1.524, 17.443], [3.255, 2.553, 22.458], [9.152, 7.452, 18.696], [3.646, 6.763, 17.031], [8.505, 5.408, 24.47], [8.146, 8.851, 20.756], [1.874, 9.158, 20.712], [6.662, 2.98, 18.929], [1.408, 6.399, 20.306], [10.256, 7.811, 22.457], [6.756, 7.809, 22.453], [6.544, 7.61, 20.343], [10.257, 6.558, 24.042], [5.007, 5.406, 24.459], [4.792, 6.298, 20.37], [10.258, 2.561, 22.456], [1.328, 1.306, 20.465], [3.258, 6.552, 24.032], [3.257, 7.805, 22.449], [10.258, 1.304, 24.038], [6.758, -0.164, 22.646], [6.758, 1.302, 24.041], [3.297, 2.199, 20.223], [7.003, 0.341, 19.198], [8.508, 0.154, 24.464], [1.507, 9.219, 22.935], [3.257, 1.302, 24.042], [9.035, 5.571, 19.203], [8.966, 4.052, 20.677], [8.506, 7.849, 24.409], [3.138, 7.487, 20.358], [5.006, 7.847, 24.407], [8.509, 2.596, 24.411], [5.006, 3.964, 22.939], [6.758, 5.084, 22.648], [8.507, 3.971, 22.941], [4.933, 8.866, 20.737], [5.013, 7.659, 16.012], [7.097, 5.75, 19.697], [1.509, 7.848, 24.408], [5.008, 9.218, 22.935], [4.867, 0.934, 20.407], [7.189, 4.915, 15.956], [1.509, 5.407, 24.465], [3.597, 8.22, 18.487], [6.752, 2.557, 22.46], [9.246, 2.14, 18.382], [9.035, 4.504, 15.042], [8.571, 1.894, 15.802], [9.96, 3.358, 16.816], [4.366, 3.341, 13.37], [5.608, 0.273, 17.101], [3.336, 1.452, 15.764], [6.667, 9.046, 16.146], [9.235, 6.396, 13.885], [4.213, 3.225, 16.372], [3.317, 5.054, 15.418], [6.328, 3.07, 16.308], [1.366, 10.238, 14.891], [0.413, 3.376, 13.661], [8.576, 1.225, 20.912], [5.35, 6.924, 14.095], [3.439, 2.253, 12.289], [2.932, 0.33, 18.929], [6.216, 4.897, 14.07], [6.717, -0.078, 14.27], [8.177, 1.25, 14.178], [3.901, 3.066, 18.512]]}, "run_times": ["melt and quench of 2 cells with the learned potential PET-MAD, 64 runs (165 atoms): 2,186 to 5,502 s each on 4 vCPUs (AMD EPYC, Intel Xeon).", "r²SCAN relaxation, 128 runs (165 atoms): 105 to 862 s each on 16 vCPUs (AMD EPYC, Intel Xeon).", "HSE06 single point, 4 runs (165 atoms): 472 to 562 s each on 16 vCPUs (AMD EPYC)."]}